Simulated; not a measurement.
{"formula": "Sr4ZnIn3", "space_group": "P4/mmm", "property": "Bader charges", "method": {"name": "r²SCAN, with Bader's analysis of the density", "program": "our DFT code", "known_error": "In our tests on over 100 crystals, our DFT code's and VASP's mean charges of an element differed by 0.01 e in the median, and by about 0.3 e at most, in perchlorates, where our DFT code's match a calculation with all the electrons."}, "notes": ["Sites are numbered by element in the order of the structure's list, and are given only where an element's atoms differ by 0.05 e or more.", "A Bader charge is not an oxidation state: in a salt it's usually smaller, and in an alloy it also counts how the atoms share the space.", "Our own script averages the atoms' charges, and gives any maximum of the density on a bond between two like atoms of a non-metal or metalloid to those atoms.", "Electrons between the atoms, as in an electride, count as an atom's unless the density has a maximum there."], "structure": {"cell": {"a": 4.012, "c": 16.161}, "sites": [["Sr", "2g", 0, 0, 0.1174], ["Sr", "2g", 0, 0, 0.3737], ["Zn", "1c", 0.5, 0.5, 0], ["In", "1d", 0.5, 0.5, 0.5], ["In", "2h", 0.5, 0.5, 0.2469]], "relaxed_in": "r²SCAN", "starting_structure": "a calculated one from the Alexandria database"}, "values": {"mean_charges_e": {"Sr": 1.27, "Zn": -1.23, "In": -1.28}, "charges_of_unlike_sites_e": {"In1": -1.24, "In2": -1.3}, "mean_basin_volumes_Å3": {"Sr": 22.0, "Zn": 38.2, "In": 44.6}}, "ground_state": {"method": "r²SCAN", "program": "our DFT code", "energy_above_hull_meV_per_atom": 34, "magnetic_order": "none"}, "run_times": {"this_property": ["Our DFT code, r²SCAN single point with Bader charges (8 atoms, 324 k-points): 11 s on 4 vCPUs (AMD EPYC)."]}}